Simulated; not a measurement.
{"formula": "C3H8CaNO7P", "space_group": "P2_1", "property": "effective masses", "method": {"name": "r²SCAN+rVV10 without spin–orbit coupling or phonons, as the bare bands' conductivity masses, averaged over each edge's carriers at 300 K", "program": "The DFT code and BoltzTraP2 26.3.1"}, "notes": ["A carrier's mass is the harmonic mean over directions.", "The distance to the next band is the least at one k-point, among the states within 0.1 eV of the edge.", "A density-of-states mass gives the effective density of states at 300 K, and can lie under the conductivity mass where a band isn't parabolic.", "Values are capped at 50 mₑ. A heavier mass is only rough, and the interpolation's noise can make it far too light.", "Coordinates of k are in the reciprocal axes of the conventional cell.", "The remaining notes are on the crystal's structure and ground state.", "The gap in r²SCAN+rVV10 is typically 20 to 30% too narrow, by our tests."], "caution": "Some of these results are doubtful; see the notes after them.", "values": {"electron_mass_mₑ": 4.1, "electron_masses_by_direction_mₑ": {"at 11° from [10−1]": 3.2, "along b": 4.0, "at 9° from [101]": 6.0}, "electron_density_of_states_mass_mₑ": 3.6, "effective_density_of_conduction_states_at_300_K_per_cm3": 1.7e+20, "conduction_bottom_at": "Γ", "distance_to_the_next_conduction_band_eV": 0.0, "hole_mass_mₑ": 9.7, "hole_masses_by_direction_mₑ": {"at 9° from the normal to the ab plane": 4.1, "at 9° from a": 16, "along b": "over 50"}, "hole_density_of_states_mass_mₑ": 13, "effective_density_of_valence_states_at_300_K_per_cm3": 1.1e+21, "valence_top_at": "zone-boundary point k = (0.5, 0, 0)", "distance_to_the_next_valence_band_eV": 0.0}, "structure": {"cell": {"a": 5.49, "b": 12.517, "c": 5.684, "beta": 104.91}, "sites": [["Ca", "2a", 0.0508, -0.0031, 0.0412], ["C", "2a", 0.1359, 0.2407, 0.8341], ["C", "2a", 0.2191, 0.207, 0.6104], ["C", "2a", 0.4935, 0.7141, 0.3301], ["P", "2a", 0.367, 0.5508, 0.5766], ["O", "2a", 0.0513, 0.3326, 0.8406], ["O", "2a", 0.1659, 0.1728, 0.0028], ["O", "2a", 0.1805, 0.5026, 0.3567], ["O", "2a", 0.2754, 0.5518, 0.8062], ["O", "2a", 0.3617, 0.9298, 0.8511], ["O", "2a", 0.3738, 0.0002, 0.3904], ["O", "2a", 0.3921, 0.6784, 0.5245], ["N", "2a", 0.0943, 0.2749, 0.3998], ["H", "2a", 0.0973, 0.7713, 0.6231], ["H", "2a", 0.1309, 0.2431, 0.2411], ["H", "2a", 0.1591, 0.125, 0.5643], ["H", "2a", 0.1466, 0.3548, 0.4194], ["H", "2a", 0.3622, 0.9512, 0.6845], ["H", "2a", 0.434, 0.7972, 0.2963], ["H", "2a", 0.417, 0.6678, 0.1638], ["H", "2a", 0.5106, 0.9636, 0.9568]], "relaxed_in": "r²SCAN+rVV10", "starting_structure": "a measured one from the Crystallography Open Database"}, "ground_state": {"method": "r²SCAN+rVV10", "program": "dft", "energy_above_hull_meV_per_atom": 98, "magnetic_order": "none"}, "notes_on_the_results": {"notes": ["Holes, whose edge lies at the zone-boundary point k = (0.5, 0, 0): 4.07 mₑ at 9° from the normal to the ab plane, 16.5 at 9° from a and 240 along b, with a harmonic mean of 9.66. Their density-of-states mass, with all bands and valleys, is 12.6 mₑ. Two bands meet at the edge."], "on_the_method": {"known_error": "We have no test on bands as narrow as its electrons' and holes', whose masses depend strongly on the functional, and whose real carriers often hop as small polarons."}}, "run_times": {"this_property": ["r²SCAN+rVV10 single point with band energies, 6 runs (42 atoms, 24 k-points): from 7 s (bands at 1 k-point) to 1.8 min (bands at 320 k-points) on 16 vCPUs (AMD EPYC), summing to 5.4 min.", "BoltzTraP2, band interpolation and Boltzmann transport (42 atoms, 9 bands, 231 irreducible k-points): 4 s on 4 vCPUs (AMD EPYC).", "Together these used 86 vCPU-minutes."]}}